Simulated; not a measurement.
{"formula": "Hf3Mn2Au", "space_group": "P4/mmm", "property": "magnetocrystalline anisotropy and orbital moments", "method": {"name": "r²SCAN with spin–orbit coupling, in the projected form, by second variation, summed by tetrahedra", "program": "dft", "known_error": "On 20 ferromagnetic metals in our tests, given their measured structures and orders, it had the measured easy direction for 16 and the anisotropy constant within a factor of two for 10, but another order can reverse its sign. r²SCAN has no unique form for spins that can tilt. On 60 random magnets with small cells, in the DFT code but with smearing, older PAW data and coarser k-meshes, the spin–orbit part in its multicollinear form, which we trust less, differed from the projected form's by a median of 21%, and had the other sign for 6. In the projected form, second variation came within 10% of self-consistent runs for 56 of the 58 of those that had both."}, "notes": ["With so heavy an element, second variation can be a third off a self-consistent result.", "The anisotropy is for 0 K, and includes the dipolar energy. We haven't tested the orbital moments against measurements.", "An element's sites are numbered as they come in the structure.", "The remaining notes are on the crystal's structure and ground state.", "r²SCAN can give a metal moments that are too large, or that the real one lacks, and can choose the wrong order.", "r²SCAN's large moments on Mn made several metals' volumes over 5% too large in our tests."], "values": {"anisotropy_constant_MJ_per_m3": 4.63, "anisotropy_energy_meV_per_magnetic_atom": 1.6, "easy_axis": "c", "direction_is_clear_of_the_k_point_error": true, "orbital_moments_μB": {"spins along c": {"Hf1": -0.077, "Hf2": -0.057, "Mn": -0.038}, "spins along a": {"Hf1": -0.069, "Hf2": -0.046, "Mn": -0.028}}}, "structure": {"cell": {"a": 3.243, "c": 10.38}, "sites": [["Hf", "1a", 0, 0, 0], ["Hf", "2g", 0, 0, 0.3214], ["Mn", "2h", 0.5, 0.5, 0.1621], ["Au", "1d", 0.5, 0.5, 0.5]], "relaxed_in": "r²SCAN", "starting_structure": "a calculated one from the Alexandria database"}, "ground_state": {"method": "r²SCAN", "program": "dft", "energy_above_hull_meV_per_atom": 130, "magnetic_order": "antiferromagnetic"}, "notes_on_the_results": {"notes": ["In the calculated order, spins are parallel out to 6.49 Å, and opposed in all of the Mn–Mn pairs at 7.01 Å and in none at 7.25 Å. The real crystal's pattern can be another.", "Spin–orbit coupling is added to the collinear state by second variation. In r²SCAN the spin moments within atomic spheres are Hf1 ±0.53, Hf2 ±0.38, Mn ±3.16 μB. The magnetic atoms are taken to be those of Mn.", "The easy axis is c. Spins at right angles to it, along a, cost 1.58 meV per magnetic atom more, so K = 4.63 MJ/m³, to within about 0.07 from the k-points and how they are summed.", "In meV per magnetic atom, the energy along a less that along c is made of +1.68 from spin–orbit coupling in second variation with smearing, −0.05 from removing the smearing and −0.06 from the dipolar fields between the atoms (without a sample's shape). Half the change in each element's spin–orbit energy is Hf +1.58, Mn −0.16, Au +0.02. That splits what two elements cause together equally between them, and would add up to the first part if second order were exact.", "Orbital moments are means over a site's atoms, projected on orthogonalised (Löwdin) atomic orbitals, in second variation, and positive where parallel to the atom's spin.", "The dipolar part is summed over the spin density of the run without spin–orbit coupling. It leaves out each atom's field on itself, taking an atom to be all the points that lie nearest to it.", "In its projected form, r²SCAN sees the spin density only along the direction that is being tested, so a tilt of the spins away from that direction has no exchange field.", "The finest k-mesh has 1,568 points. The directions' energies are summed on it by tetrahedra, which have no smearing but converge more slowly with the k-mesh. The density, the spin and orbital moments and the elements' shares have a Gaussian smearing of 0.1 eV. The PAW data and the cutoff, of 528 eV, are the defaults of the DFT code."]}, "run_times": {"this_property": ["r²SCAN single point (12 atoms, 196 k-points, spin-polarised): 46 s on 8 vCPUs (Intel Xeon).", "NumPy and SciPy, dipolar sum over the spin density: 9 s on 8 vCPUs (Intel Xeon).", "r²SCAN single point with force-theorem magnetic anisotropy, continued from the converged state, 2 runs (12 atoms, 196 k-points, spin-polarised): 2.7 min and 9.1 min (1,568-point k-mesh for the non-self-consistent bands) on 8 vCPUs (Intel Xeon).", "Together these used 1.7 vCPU-hours."]}}